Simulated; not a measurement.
{"fragment": "Ti(NH)Br3", "formula": "TiHNBr3", "face": "TiN(100)", "about": "Part of a network of reactions for the thermal atomic layer deposition of TiN on itself. The slab was cut from the crystal at rev-vdW-DF2's lattice (a = 4.230 Å), and is 6.4 Å thick, with its lowest 50% of atoms held and N and Ti outermost. In rev-vdW-DF2 it had the lowest surface energy of 6 endings with the film's own formula, of 6 low-index faces that aren't polar, each in its smallest cell. In rev-vdW-DF2's tests of this slab with Cl, CO and an adatom, a finer k-mesh than the energies' moved an energy of adsorption by up to 0.03 eV (1.4%), a wider cell (where the site was the same) by 0.010 eV (0.5%), and more held layers by 0.12 eV (6.2%), where the percentages are of those energies' mean size. Its low work function can bring the program's warning of density in the vacuum, but 7.5 Å more vacuum moved the energies of NH₃, NH₂ and Br by under 0.001 eV (0.1% of their binding). Vibrations are taken on a rigid slab, so by the reduced mass the stretch of a bond to one of its N, other than H's, can be a quarter or more too low.", "method": "Plane-wave PAW DFT. rev-vdW-DF2 made the structures and vibrations, from starts that learned potentials proposed, and r²SCAN+rVV10, optB88-vdW and RPBE are single points on those structures. optB88-vdW is close kin to rev-vdW-DF2, so their agreement shows little, and RPBE has no dispersion, so it binds large fragments too weakly. A star marks what is adsorbed. Each fragment is alone in its cell on a clean face, where a film that grows is crowded and rough. Energies are electronic, with no zero-point energy unless they say so. The slab is Ti48N48, with its lowest 48 atoms held, in a cell of 1.07 nm² by 25 Å, with a dipole correction. Its k-mesh is 2×2 shifted for structures and 3×3 for energies, which are extrapolated from a Gaussian smearing of 0.2 eV. Each energy had a search for lower electronic states. rev-vdW-DF2's also tested for a magnet, and the other methods have spin only where it found one. Free molecules and solids were relaxed in rev-vdW-DF2 too, in cells and meshes of their own, and each method has one cutoff for them and the slab. Atoms count as bonded within 1.22 times the sum of their covalent radii plus 0.1 Å, and hollows of different stacking aren't told apart. Wavenumbers are with the slab held still, so by the reduced mass the stretch of a bond to one of its atoms is too low, by up to about half where that atom is much the lighter.", "search": "The learned potential PET-MAD relaxed 112 starts, which were made by docking it at random sites. It then tried 96 changes to the lowest. Another learned potential relaxed 144 more starts. DFT relaxed 2 of the proposed structures.", "known_errors": ["Against 9 binding energies of H, O and small molecules on Ru, Rh and Ir, derived from measurements, the mean absolute error was 0.33 eV (29% of the mean size) in rev-vdW-DF2, 0.49 (43%) in r²SCAN+rVV10, 0.33 (29%) in optB88-vdW and 0.29 (25%) in RPBE. In rev-vdW-DF2, all of them were too strong. RPBE's error is mostly that of NH₃ and two alkanes, which it binds too weakly or not at all. In rev-vdW-DF2, 7 differences between them of over 0.2 eV (0.61 on average) were 25% off, and 100% had the right sign. So rev-vdW-DF2 missed our pass mark (0.2 eV and 25%, with differences under 50% off and 85% right in sign). Trends between faces are barely tested. No measured case had a halogen, a precursor or a large ligand, or was on Mo or a compound.", "In all 26 whole reactions that were checked against tabulated enthalpies (of metal halides, carbonyls and RuO₄), all four methods put the way from the gaseous precursor to the film too far uphill, by a mean 1.6 to 1.9 eV a molecule (47% to 57% of the mean size). Their spread doesn't show this error, and how it's shared among the steps is unknown.", "A random 75 early fragments were searched again, about three times as hard and from another seed. In rev-vdW-DF2 that found a state over 0.1 eV lower (3% of a mean formation energy) in 6 of them, by at most 0.8 eV. The larger ones among them had had about 50 to 65 starts on PET-MAD, where later ones have 112."], "first_starts_that_became_something_else_on_PET-MAD": {"Ti(NH)Br2* + Br*": 5, "TiBr3* + NH*": 3}, "formation_energy_eV": {"reaction": "Ti(solid) + 3 HBr(g) + NH3(g) → Ti(NH)Br3* + 2.5 H2(g)", "rev-vdW-DF2": -7.47, "r²SCAN+rVV10": -8.26, "optB88-vdW": -7.93, "RPBE": -5.61, "range": "2.65 eV, 36% of their mean size (0.79 eV without RPBE)", "signs": "agree"}, "in_rev-vdW-DF2": {"bonded": "Ti to 1 N and 4 Ti; Br to 1 Ti (×3); N to 1 Ti", "bonds_to_the_slab_Å": {"Ti1–N(s)": [1.96], "Ti1–Ti(s)": [2.83, 3.06, 3.06, 3.15], "Br2–Ti(s)": [2.67], "Br3–Ti(s)": [2.68], "Br4–Ti(s)": [2.68], "N5–Ti(s)": [2.0]}, "own_bonds_Å": {"Ti1–Br2": 2.66, "Ti1–Br3": 2.56, "Ti1–Br4": 2.56, "Ti1–N5": 1.84, "N5–H6": 1.02}, "bader_charge_e": -1.02, "bader_charges_e": {"Ti1": 1.73, "Br2": -0.64, "Br3": -0.61, "Br4": -0.61, "N5": -1.25, "H6": 0.36}, "work_function_eV": {"clean": 3.17, "with_it": 4.35}, "d_band_centre_of_the_bonded_atoms_when_clean_eV": 0.79, "largest_move_of_a_slab_atom_Å": 0.26, "wavenumbers_cm-1": "50 63 75 101 104 116 117 129 153 203 205 267 327 436 461 604 690 3403", "poses_and_their_eV_above_it_on_the_structures_mesh": [["Ti to 1 N and 4 Ti; Br to 1 Ti (×3); N to 1 Ti", 0.0], ["Ti to 1 N and 3 Ti; Br to 1 Ti (×2); N to 1 Ti", 0.94]], "structure_Å": "Ti1 0.00 0.00 2.08; Br2 -2.55 -0.51 2.65; Br3 -0.61 2.43 2.63; Br4 0.37 -2.47 2.64; N5 1.81 0.36 2.08; H6 2.54 0.51 2.78; Ti(s) 1.97 0.40 0.09; Ti(s) -2.32 -0.46 -0.01; Ti(s) 0.26 -2.20 -0.03; Ti(s) -0.60 2.13 -0.03; N(s) -0.16 -0.03 0.12"}, "run_times": ["a search for a fragment's poses with the learned potential PET-MAD (102 atoms): 652 s on 16 vCPUs (Intel Xeon).", "relaxations with a learned potential, and not DFT (102 atoms): 24 s on one shared H100.", "rev-vdW-DF2 relaxation of a slab, 3 runs (96 to 102 atoms): 72 to 253 s each on 16 vCPUs (AMD EPYC, Intel Xeon).", "rev-vdW-DF2 single point on a slab, with a search for lower electronic states, 3 runs (96 to 102 atoms): 53 to 339 s each on 16 vCPUs (AMD EPYC, Intel Xeon).", "r²SCAN+rVV10 single point on a slab, with a search for lower electronic states, 2 runs (96 to 102 atoms): 141 to 192 s each on 16 vCPUs (AMD EPYC).", "optB88-vdW single point on a slab, with a search for lower electronic states, 2 runs (96 to 102 atoms): 53 to 81 s each on 16 vCPUs (AMD EPYC).", "RPBE single point on a slab, with a search for lower electronic states, 2 runs (96 to 102 atoms): 53 to 125 s each on 16 vCPUs (AMD EPYC, Intel Xeon).", "rev-vdW-DF2 force constants of an adsorbate by finite differences in the DFT code (102 atoms): 621 s on 16 vCPUs (Intel Xeon)."]}